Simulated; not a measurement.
{"formula": "Ba2HCl3", "space_group": "Ibam", "property": "spin–orbit splittings at the band edges", "method": {"name": "r²SCAN with spin–orbit coupling", "program": "dft", "known_error": "In our tests on 11 semiconductors with no atom heavier than tellurium, r²SCAN's split-off energies were typically 5% under the measured ones (in Carrier and Wei, arXiv:cond-mat/0403409), while its gaps are usually too narrow, and its spin splittings have had only one test against measurement (Sakano et al., arXiv:1205.3005)."}, "notes": ["The bands, and so the gap, were made self-consistent with spin–orbit coupling, with no atom moved.", "The crystal has an inversion, which with time reversal keeps every level twofold, so no band's spins are split.", "Coordinates of k are in the reciprocal axes of the conventional cell.", "The remaining notes are on the crystal's structure and ground state.", "The gap of a halide in r²SCAN+rVV10 is typically 25 to 35% too narrow, by our tests."], "structure": {"cell": {"a": 6.624, "b": 15.077, "c": 6.449}, "sites": [["Ba", "8j", 0.2166, 0.1138, 0], ["H", "4a", 0, 0, 0.25], ["Cl", "4b", 0.5, 0, 0.25], ["Cl", "8j", 0.2354, 0.8205, 0]], "relaxed_in": "r²SCAN+rVV10", "starting_structure": "a calculated one from the Alexandria database"}, "values": {"r²SCAN_gap_without_the_coupling_eV": 4.53, "r²SCAN_gap_with_the_coupling_eV": 4.53, "valence_top_at": "near k = (0.5, 0.42, 0)", "conduction_bottom_at": "near k = (0, 0.25, 0)", "valence_spin_splitting_meV": 0, "valence_spin_splitting_coefficient_α_eV_Å": 0, "conduction_spin_splitting_meV": 0, "conduction_spin_splitting_coefficient_α_eV_Å": 0}, "ground_state": {"method": "r²SCAN+rVV10", "program": "dft", "energy_above_hull_meV_per_atom": 58, "magnetic_order": "none"}, "notes_on_the_results": {"notes": ["Without the coupling, neither edge is a threefold level that lies clear of the other bands, so no split-off energy is given."]}, "run_times": {"this_property": ["r²SCAN single point, 2 runs (12 atoms): 11 s (32 k-points) and 16 s (120 k-points) on 4 vCPUs (Intel Xeon).", "r²SCAN single point with band energies, 2 runs (12 atoms, 32 k-points): 16 s (bands at 10 k-points) and 30 s (bands at 48 k-points) on 4 vCPUs (Intel Xeon).", "r²SCAN+SOC single point with band energies (12 atoms, 32 k-points, with a search for the band edges over many further k-points): 24 s on 16 vCPUs (Intel Xeon).", "Together these used 11 vCPU-minutes."]}}